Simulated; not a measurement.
{"property": "core-level binding energies and their shifts (XPS)", "surface": "bare Mo(110)", "species": "SiH2Cl2 (dichlorosilane), adsorbed whole. Its Si is bonded to 3 Mo of the surface; 2 of its H are each bonded to 1 Mo of the surface; 1 of its Cl is bonded to 1 Mo of the surface.", "structure_from": "r²SCAN+rVV10 in our DFT code relaxed it, after a search with a learned potential. It's the lowest structure found in which the adsorbate stays whole, but the search also met a lower product of a reaction. In that functional it lies at -2.87 eV from the clean slab and the free adsorbate.", "series": ["Core levels after adsorption of the chlorosilanes on bare Mo(110), changing the number of Cl", "Core levels after adsorption of the disubstituted silanes, SiH2X2, on bare Mo(110), changing the group X", "Core levels after adsorption of SiH2Cl2 on the close-packed faces of bare metals, changing the metal", "Core levels after adsorption of SiH2Cl2 on the metals, nitrides and oxides that meet in selective deposition, changing the surface"], "slab": "The slab was cut from the bulk crystal, with 4 atomic layers. The lowest 2 are held at the bulk's places. Here its cell has 64 Mo, Si, 2 H and 2 Cl in all, on 1.12 nm², which makes 0.89 of the added species per nm².", "definition": "A binding energy is the energy that takes one electron out of that atom's core shell, with the other electrons relaxed and the nuclei held, as in the main line of an X-ray photoelectron spectrum (XPS). It counts from the Fermi level. For a shift from a gas, the clean face's work function is added. A shift is this line less the other, so that a positive one is a higher binding energy. Its initial-state part is the change in the depth of the shell's Kohn–Sham level without a hole, and its final-state part is the rest, which is negative where the hole is better screened. Satellites, multiplets and vibrations are left out.", "method": "Plane-wave PAW DFT in VASP 6.6.1, in r²SCAN, RPBE and PBEsol, all on that one structure, with a cutoff of 450 eV, real-space projectors, Gaussian smearing of 0.15 eV, a Γ-centred 3×3 mesh, and the Coulomb kernel cut off across the vacuum. The PAW files are Mo_sv, Si_GW, H and Cl_GW. Each energy is the difference of two self-consistent total energies, with and without the hole (ΔSCF). The hole is spherical and has no spin, and the rest of the core is frozen. The runs have no spin. The electron goes to the Fermi level. Our own classical correction, for a charge and its mirror image with the calculated dipole, takes out the repulsion of the hole's periodic images. Charges are Bader's, from critic2, and count the hole's own. They're only a rough guide to a shift, since a hole makes its atom's basin swell, and the border between two atoms of one element moves easily. So a species' gain of Bader electrons overstates what the hole draws from the slab, most of all where its atom is bonded to the surface. A bond here is a distance within about 0.4 Å of the sum of two covalent radii.", "scale": "The calculation gives only differences, so each functional is made to match one measured line of each element, which no shift depends on: Si 2p3/2 at 107.1 eV in SiH4 gas (our estimate from the 107.3 eV that Ozaki et al., 2016 give for Si 2p, which we take for the doublet's centre); Cl 2p3/2 at 207.39 eV in HCl gas (as given by Beach, 1985); Mo 3d5/2 at 227.9 eV from the Fermi level in molybdenum (as given by the X-Ray Data Booklet).", "known_errors": "Our lab check was on faces of metals, clean and with atoms or small molecules. r²SCAN missed 19 measured shifts of the substrate's own top atoms by 0.07 eV on average, or 20% of their mean size (RPBE by 0.06 eV and PBEsol by 0.06 eV), and by 0.1 at most, and had the right sign in 15 of the 15 of 0.2 eV or more. It missed 34 binding energies by 0.20 eV on average, or 0.05% (RPBE by 0.26 eV and PBEsol by 0.27 eV), and by 0.7 at most. In a change of those from one species or surface to another it missed by 0.29 eV, or 23% of the changes' mean size. That met our own marks. It had no case like this one, with such a species on this sort of substrate, so these values' errors may be larger. On the molecules by which we chose the PAW files, r²SCAN's shifts differed on average from those of all-electron PySCF, whose whole core relaxes, by 0.18 eV for Si (7%; 6 molecules; 0.11 eV in the final-state part alone), 0.09 eV for Cl (3%; 7 molecules; 0.03 eV in the final-state part alone) and 0.17 eV for Mo (3%; 4 molecules; 0.04 eV in the final-state part alone). In tests on Al, Cu or Ru, a line moved by 0.02 eV on average and 0.07 at most with the holes twice as far apart, at the same coverage (6 holes, in PBEsol); by 0.01 eV on average and 0.02 at most with a finer k-mesh (6 holes, in PBEsol); by 0.04 eV on average and 0.14 at most with a cutoff of 600 eV and exact projectors (6 holes, in r²SCAN). At the top of a tall species the holes' distance moved one by 0.11 eV. No thicker slab of a metal was tested. No shift of a surface species from a free molecule was checked against measurements, and such a one also has the error of the face's vacuum level. The lines are for this coverage, and include the field of the species in the other cells. In three PBEsol tests outside metals, a quarter of the coverage moved a line by 0.14 to 0.37 eV, or 14 to 27% of the species' change to the vacuum level. A line also depends on its structure: bonds 0.02 Å shorter moved one molecule's Hf 4f by 0.22 eV.", "substrate": {"about": "Its own lines are of a hole in a supercell of 64 atoms of the bulk crystal, at the slab's calculated lattice. The scales' crystals have lattices of their own, so even a pure metal's line can differ a little from the one that sets its scale.", "binding_energy_eV": {"Mo 3d5/2": {"r²SCAN": 227.9, "RPBE": 227.9, "PBEsol": 227.9}}, "clean_face's_work_function_eV": {"r²SCAN": 4.63, "RPBE": 4.45, "PBEsol": 4.74}, "work_function_with_the_species_in_r²SCAN_eV": 4.84}, "lines": [{"line": "Si 2p3/2", "atom": "Si1", "which_is": "Si in SiH2Cl2, bonded to 2 H and 2 Cl, and to 3 Mo of the surface", "atoms_like_it_with_itself": 1, "bond_lengths_ang": {"H": [1.72, 1.72], "Cl": [2.06, 2.26], "surface Mo": [2.49, 2.49, 2.86]}, "height_over_the_clean_face's_outermost_heavy_atom_ang": 2.0, "binding_energy_eV": {"r²SCAN": 101.03, "RPBE": 101.0, "PBEsol": 101.01}, "shifts": [{"from": "free SiH2Cl2's Si bonded to 2 H and 2 Cl", "eV": {"r²SCAN": -3.18, "RPBE": -3.25, "PBEsol": -2.99}, "initial-state_part_in_r²SCAN_eV": 0.17, "final-state_part_in_r²SCAN_eV": -3.35}], "in_r²SCAN": {"bader_charge_without_and_with_the_hole_e": [1.63, 0.67], "species'_gain_of_bader_electrons_with_the_hole": 1.03, "correction_for_the_hole's_images_already_included_eV": 0.0}}, {"line": "Cl 2p3/2", "atom": "Cl2", "which_is": "Cl in SiH2Cl2, bonded to Si, and to Mo of the surface", "atoms_like_it_with_itself": 1, "bond_lengths_ang": {"Si": [2.26], "surface Mo": [2.59]}, "height_over_the_clean_face's_outermost_heavy_atom_ang": 2.6, "binding_energy_eV": {"r²SCAN": 198.88, "RPBE": 198.9, "PBEsol": 198.9}, "shifts": [{"from": "free SiH2Cl2's Cl bonded to Si", "eV": {"r²SCAN": -2.95, "RPBE": -3.04, "PBEsol": -2.81}, "initial-state_part_in_r²SCAN_eV": 0.17, "final-state_part_in_r²SCAN_eV": -3.12}], "in_r²SCAN": {"bader_charge_without_and_with_the_hole_e": [-0.71, -0.1], "species'_gain_of_bader_electrons_with_the_hole": 0.61, "correction_for_the_hole's_images_already_included_eV": -0.02}}, {"line": "Cl 2p3/2", "atom": "Cl3", "which_is": "Cl in SiH2Cl2, bonded to Si", "atoms_like_it_with_itself": 1, "bond_lengths_ang": {"Si": [2.06]}, "height_over_the_clean_face's_outermost_heavy_atom_ang": 3.8, "binding_energy_eV": {"r²SCAN": 199.13, "RPBE": 199.14, "PBEsol": 199.1}, "shifts": [{"from": "free SiH2Cl2's Cl bonded to Si", "eV": {"r²SCAN": -2.69, "RPBE": -2.8, "PBEsol": -2.61}, "initial-state_part_in_r²SCAN_eV": -0.25, "final-state_part_in_r²SCAN_eV": -2.44}], "in_r²SCAN": {"bader_charge_without_and_with_the_hole_e": [-0.75, -0.06], "species'_gain_of_bader_electrons_with_the_hole": 0.64, "correction_for_the_hole's_images_already_included_eV": -0.08}}, {"line": "Mo 3d5/2", "atom": "Mo4", "which_is": "surface Mo bonded to H and 10 Mo, and to Si of the species", "atoms_like_it_with_itself": 2, "bond_lengths_ang": {"H": [1.82], "Mo": "2.71 to 3.17", "species Si": [2.49]}, "height_over_the_clean_face's_outermost_heavy_atom_ang": 0.0, "binding_energy_eV": {"r²SCAN": 227.65, "RPBE": 227.65, "PBEsol": 227.63}, "shifts": [{"from": "the substrate's own line", "eV": {"r²SCAN": -0.25, "RPBE": -0.25, "PBEsol": -0.26}, "initial-state_part_in_r²SCAN_eV": -0.21, "final-state_part_in_r²SCAN_eV": -0.04}], "in_r²SCAN": {"bader_charge_without_and_with_the_hole_e": [0.13, -0.35], "correction_for_the_hole's_images_already_included_eV": 0.0}}, {"line": "Mo 3d5/2", "atom": "Mo5", "which_is": "surface Mo bonded to 10 Mo, and to Cl and Si of the species", "atoms_like_it_with_itself": 1, "bond_lengths_ang": {"Mo": "2.69 to 3.19", "species Cl": [2.59], "species Si": [2.86]}, "height_over_the_clean_face's_outermost_heavy_atom_ang": 0.1, "binding_energy_eV": {"r²SCAN": 227.8, "RPBE": 227.78, "PBEsol": 227.79}, "shifts": [{"from": "the substrate's own line", "eV": {"r²SCAN": -0.1, "RPBE": -0.12, "PBEsol": -0.11}, "initial-state_part_in_r²SCAN_eV": 0.05, "final-state_part_in_r²SCAN_eV": -0.15}], "in_r²SCAN": {"bader_charge_without_and_with_the_hole_e": [0.22, -0.23], "correction_for_the_hole's_images_already_included_eV": 0.0}}], "agreement_of_the_functionals": {"shifts_whose_sign_they_agree_on": 5, "shifts_whose_sign_they_disagree_on": 0, "their_mean_span": "0.14 eV, or 8% of the shifts' mean size"}, "clean_face's_top_atoms'_binding_energies_in_r²SCAN_eV": ["Mo bonded to 10 Mo, 0.0 Å deep: 227.71", "Mo bonded to 14 Mo, 2.1 Å deep: 228.03"], "structure": {"about": "In Å, with z along the outward normal. The atoms with lines are numbered, and the rest of the species and the slab's nearest atoms follow.", "cell_ang": [[10.891, 0.0, 0.0], [-3.63, 10.268, 0.0], [0.0, 0.0, 21.0]], "atoms": ["Si1 0.00 0.00 0.00", "Cl2 1.76 -1.24 0.69", "Cl3 -0.80 0.56 1.82", "Mo4 0.78 1.39 -1.91", "Mo5 1.75 -1.24 -1.90", "H -0.90 -1.46 -0.12", "H 1.07 1.34 -0.12", "Mo -1.06 -1.20 -1.91", "Mo 0.78 -2.48 -4.08", "Mo 2.59 0.10 -4.08", "Mo 2.61 -3.79 -1.96", "Mo 4.44 -1.20 -1.96", "Mo 1.70 2.68 -4.11", "Mo -0.12 0.08 -4.12", "Mo -0.15 3.95 -1.95", "Mo -1.96 1.39 -1.93", "Mo 3.53 1.37 -1.97", "Mo 3.50 -2.47 -4.09", "Mo -0.12 -3.78 -1.97", "Mo -1.03 2.65 -4.08", "Mo 2.59 3.94 -1.97", "Mo 7.11 -1.18 -1.95", "Mo -2.85 -3.76 -1.97"]}, "run_times": ["the ground state of a slab in VASP, in PBEsol and then RPBE and then r²SCAN (69 atoms): 2,706 s on 16 vCPUs (AMD EPYC).", "a core hole of a slab in VASP, in PBEsol and then RPBE and then r²SCAN, 5 runs (69 atoms): 1,915 to 3,174 s each on 16 vCPUs (AMD EPYC, Intel Xeon)."]}